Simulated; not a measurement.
{"formula": "CsLiReCl6", "space_group": "P312", "property": "band gap", "method": {"name": "HSE06, without phonons or spin–orbit coupling", "program": "dft", "known_error": "In our one test on a magnet of a 4d or 5d metal HSE06's gap was about 2 eV wider than the measured one, and in 44 magnetic insulators of 3d metals it missed by 0.7 eV on average."}, "notes": ["Whether the gap is direct is judged in the zone of the magnetic cell, which is twice as large as the crystal's primitive cell and folds its bands.", "Excitations within a partly filled d shell can absorb light far below this gap.", "Spin–orbit coupling, which is left out, may change this gap.", "The remaining notes are on the crystal's structure and ground state.", "The magnetic orders were compared without spin–orbit coupling, which is strong on Re, and can change which is lowest.", "r²SCAN+rVV10 can choose the wrong magnetic order, or give one to a crystal that really has none."], "values": {"band_gap_eV": 3.13, "gap_type": "indirect, but nearly direct", "least_direct_gap_eV": 3.15, "band_gap_with_spin_orbit_eV": null}, "structure": {"cell": {"a": 6.337, "c": 7.79}, "sites": [["Cs", "1a", 0, 0, 0], ["Li", "1d", "1/3", "2/3", 0.5], ["Re", "1f", "2/3", "1/3", 0.5], ["Cl", "6l", 0.3718, 0.0201, 0.6755]], "relaxed_in": "r²SCAN+rVV10", "starting_structure": "a calculated one from the Alexandria database"}, "ground_state": {"method": "r²SCAN+rVV10", "program": "dft", "energy_above_hull_meV_per_atom": 45, "band_gap_eV": 2.03, "band_gap_with_spin_orbit_eV": 1.77, "magnetic_order": "antiferromagnetic"}, "notes_on_the_results": {"notes": ["HSE06 with spin–orbit coupling isn't set up here for magnets. The change that the coupling makes in r²SCAN+rVV10 would leave a gap of 2.87 eV, but what it does to this partly filled shell there needn't hold in HSE06."]}, "run_times": {"this_property": ["HSE06 single point with band energies (18 atoms, 12 k-points, bands at 6 k-points, spin-polarised): 1.9 min on 16 vCPUs (Intel Xeon)."]}}